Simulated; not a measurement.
{"series": "Wet etching by H₃PO₄, with 3 further water molecules: Ge–OGeH₃, with OH or Cl on the centre", "what_changes": "the number of Cl groups on the centre", "about": "These values are gathered from the members' own records, and the series may have further members that aren't given here. A pair of members is compared in the methods that have both. The methods disagree on it if two put it in opposite orders, each by more than any stated margin, and it's otherwise too close to tell if one is within that margin. Signs are counted likewise. A percentage is null where the mean size is within the margin. Agreement between methods doesn't show that they're right.", "quantities": [{"quantity": "the free-energy barrier at 25 °C, in kJ/mol, as the largest rise from the separate reactants, their complex or an intermediate", "methods_and_checks": ["Each cluster is a free molecule, whose name gives the bond that breaks after a dash, or as atoms 1 and 2 of its SMILES, and one step's rate isn't a film's etch rate. The functionals' values are def2-TZVPD single points by PySCF 2.15.1, in SMD water unless another continuum is named, on B3LYP-D4's structures, which a learned potential proposed, and with B3LYP-D4's vibrations. Any CCSD(T) is Psi4 1.11's DLPNO, with MP2's correction to the basis limit and ωB97M-V's solvation. The separate reactants are the cluster alone, and the etchant with its waters, each at 1 mol/L but for water, which is pure. Every method's barrier is along the path whose top is the lowest found by ωB97M-V, though it may start from a minimum beside that path, and every method's highest free energy is on that same path, which needn't be the lowest by the other methods. These calculations missed their check against measurements. ωB97M-V's barriers are 13 kJ/mol (17%) off on average for molecules in water, and order 49 of 53 clearly different pairs rightly, but its differences are about as far off as the measured ones are large. Against films' etch rates it's 27 kJ/mol (30%) off for Si, Ge and their compounds, and 44 (54%) too low for metals' oxides. It orders only 24 of 35 clear pairs of films rightly, and wrongly makes nitride faster than silica in dilute HF, and Ge slower than Si in H₂O₂."], "members": [{"member": "Ge(OH)₃–OGeH₃", "note": "Associative.", "ωB97M-V": 34.2, "PBE0-D3(BJ)": 35.4, "r²SCAN-D4": 28.8, "LC-ωPBE-D3(BJ)": 39.8, "ωB97M-V in C-PCM": 29.5}, {"member": "GeCl(OH)₂–OGeH₃", "note": "Associative.", "ωB97M-V": 29.1, "PBE0-D3(BJ)": 25.2, "r²SCAN-D4": 27.5, "LC-ωPBE-D3(BJ)": 28.4, "ωB97M-V in C-PCM": 38.1}, {"member": "GeCl₃–OGeH₃", "note": "Associative.", "ωB97M-V": 57.8, "PBE0-D3(BJ)": 57.4, "r²SCAN-D4": 54.6, "LC-ωPBE-D3(BJ)": 58.9, "ωB97M-V in C-PCM": 56.1}], "agreement": {"margin": 4.0, "all methods": {"on_each_member's_sign": {"agree": 3, "disagree": 0}, "on_each_pair's_order": {"agree": 2, "disagree": 1}}, "PBE0-D3(BJ) against ωB97M-V": {"on_each_member's_sign": {"agree": 3, "disagree": 0}, "on_each_pair's_order": {"agree": 3, "disagree": 0}, "mean_difference": -1.03, "mean_absolute_difference_as_percent_of_the_mean_size": 4.5, "mean_absolute_difference_in_changes_between_members_as_percent_of_their_mean_size": 17.8}, "r²SCAN-D4 against ωB97M-V": {"on_each_member's_sign": {"agree": 3, "disagree": 0}, "on_each_pair's_order": {"agree": 2, "disagree": 0, "too_close_to_tell": 1}, "mean_difference": -3.4, "mean_absolute_difference_as_percent_of_the_mean_size": 8.4, "mean_absolute_difference_in_changes_between_members_as_percent_of_their_mean_size": 13.2}, "LC-ωPBE-D3(BJ) against ωB97M-V": {"on_each_member's_sign": {"agree": 3, "disagree": 0}, "on_each_pair's_order": {"agree": 3, "disagree": 0}, "mean_difference": 2.0, "mean_absolute_difference_as_percent_of_the_mean_size": 6.1, "mean_absolute_difference_in_changes_between_members_as_percent_of_their_mean_size": 22.0}, "ωB97M-V in C-PCM against ωB97M-V": {"on_each_member's_sign": {"agree": 3, "disagree": 0}, "on_each_pair's_order": {"agree": 2, "disagree": 1}, "mean_difference": 0.867, "mean_absolute_difference_as_percent_of_the_mean_size": 12.7, "mean_absolute_difference_in_changes_between_members_as_percent_of_their_mean_size": 47.7}}}, {"quantity": "the path's highest free energy above the separate reactants at 25 °C, in kJ/mol", "methods_and_checks": ["Each cluster is a free molecule, whose name gives the bond that breaks after a dash, or as atoms 1 and 2 of its SMILES, and one step's rate isn't a film's etch rate. The functionals' values are def2-TZVPD single points by PySCF 2.15.1, in SMD water unless another continuum is named, on B3LYP-D4's structures, which a learned potential proposed, and with B3LYP-D4's vibrations. Any CCSD(T) is Psi4 1.11's DLPNO, with MP2's correction to the basis limit and ωB97M-V's solvation. The separate reactants are the cluster alone, and the etchant with its waters, each at 1 mol/L but for water, which is pure. Every method's barrier is along the path whose top is the lowest found by ωB97M-V, though it may start from a minimum beside that path, and every method's highest free energy is on that same path, which needn't be the lowest by the other methods. These calculations missed their check against measurements. ωB97M-V's barriers are 13 kJ/mol (17%) off on average for molecules in water, and order 49 of 53 clearly different pairs rightly, but its differences are about as far off as the measured ones are large. Against films' etch rates it's 27 kJ/mol (30%) off for Si, Ge and their compounds, and 44 (54%) too low for metals' oxides. It orders only 24 of 35 clear pairs of films rightly, and wrongly makes nitride faster than silica in dilute HF, and Ge slower than Si in H₂O₂."], "members": [{"member": "Ge(OH)₃–OGeH₃", "ωB97M-V": 34.2, "PBE0-D3(BJ)": 35.4, "r²SCAN-D4": 28.8, "LC-ωPBE-D3(BJ)": 39.8, "ωB97M-V in C-PCM": 29.5}, {"member": "GeCl(OH)₂–OGeH₃", "ωB97M-V": 29.1, "PBE0-D3(BJ)": 25.2, "r²SCAN-D4": 22.1, "LC-ωPBE-D3(BJ)": 28.4, "ωB97M-V in C-PCM": 32.0}, {"member": "GeCl₃–OGeH₃", "ωB97M-V": 57.8, "PBE0-D3(BJ)": 57.4, "r²SCAN-D4": 54.6, "LC-ωPBE-D3(BJ)": 58.9, "ωB97M-V in C-PCM": 56.1}], "agreement": {"margin": 4.0, "all methods": {"on_each_member's_sign": {"agree": 3, "disagree": 0}, "on_each_pair's_order": {"agree": 2, "disagree": 0, "too_close_to_tell": 1}}, "PBE0-D3(BJ) against ωB97M-V": {"on_each_member's_sign": {"agree": 3, "disagree": 0}, "on_each_pair's_order": {"agree": 3, "disagree": 0}, "mean_difference": -1.03, "mean_absolute_difference_as_percent_of_the_mean_size": 4.5, "mean_absolute_difference_in_changes_between_members_as_percent_of_their_mean_size": 17.8}, "r²SCAN-D4 against ωB97M-V": {"on_each_member's_sign": {"agree": 3, "disagree": 0}, "on_each_pair's_order": {"agree": 3, "disagree": 0}, "mean_difference": -5.2, "mean_absolute_difference_as_percent_of_the_mean_size": 12.9, "mean_absolute_difference_in_changes_between_members_as_percent_of_their_mean_size": 13.2}, "LC-ωPBE-D3(BJ) against ωB97M-V": {"on_each_member's_sign": {"agree": 3, "disagree": 0}, "on_each_pair's_order": {"agree": 3, "disagree": 0}, "mean_difference": 2.0, "mean_absolute_difference_as_percent_of_the_mean_size": 6.1, "mean_absolute_difference_in_changes_between_members_as_percent_of_their_mean_size": 22.0}, "ωB97M-V in C-PCM against ωB97M-V": {"on_each_member's_sign": {"agree": 3, "disagree": 0}, "on_each_pair's_order": {"agree": 2, "disagree": 0, "too_close_to_tell": 1}, "mean_difference": -1.17, "mean_absolute_difference_as_percent_of_the_mean_size": 7.7, "mean_absolute_difference_in_changes_between_members_as_percent_of_their_mean_size": 26.5}}}, {"quantity": "the free energy of the whole reaction with the neutral reagent, between separate molecules with no explicit water at 25 °C, in kJ/mol", "methods_and_checks": ["Each cluster is a free molecule, whose name gives the bond that breaks after a dash, or as atoms 1 and 2 of its SMILES, and one step's rate isn't a film's etch rate. The functionals' values are def2-TZVPD single points by PySCF 2.15.1, in SMD water unless another continuum is named, on B3LYP-D4's structures, which a learned potential proposed, and with B3LYP-D4's vibrations. Any CCSD(T) is Psi4 1.11's DLPNO, with MP2's correction to the basis limit and ωB97M-V's solvation. The separate reactants are the cluster alone, and the etchant with its waters, each at 1 mol/L but for water, which is pure.", "Against eight measured equilibria, ωB97M-V's net reactions are 28 kJ/mol (109%) too favourable for the four in which HF replaces a borate's OH, and 6 (47%) off on average for the rest."], "members": [{"member": "Ge(OH)₃–OGeH₃", "ωB97M-V": 4.8, "PBE0-D3(BJ)": 3.7, "r²SCAN-D4": 5.0, "LC-ωPBE-D3(BJ)": 4.8, "CCSD(T)": 6.6, "ωB97M-V in C-PCM": 8.1}, {"member": "GeCl(OH)₂–OGeH₃", "ωB97M-V": 8.8, "PBE0-D3(BJ)": 8.4, "r²SCAN-D4": 9.5, "LC-ωPBE-D3(BJ)": 7.7, "CCSD(T)": 10.8, "ωB97M-V in C-PCM": 14.6}, {"member": "GeCl₃–OGeH₃", "ωB97M-V": 23.9, "PBE0-D3(BJ)": 23.9, "r²SCAN-D4": 24.6, "LC-ωPBE-D3(BJ)": 22.0, "CCSD(T)": 26.0, "ωB97M-V in C-PCM": 21.9}], "agreement": {"margin": 4.0, "all methods": {"on_each_member's_sign": {"agree": 2, "disagree": 0, "too_close_to_tell": 1}, "on_each_pair's_order": {"agree": 2, "disagree": 0, "too_close_to_tell": 1}}, "PBE0-D3(BJ) against ωB97M-V": {"on_each_member's_sign": {"agree": 2, "disagree": 0, "too_close_to_tell": 1}, "on_each_pair's_order": {"agree": 2, "disagree": 0, "too_close_to_tell": 1}, "mean_difference": -0.5, "mean_absolute_difference_as_percent_of_the_mean_size": 4.0, "mean_absolute_difference_in_changes_between_members_as_percent_of_their_mean_size": 5.8}, "r²SCAN-D4 against ωB97M-V": {"on_each_member's_sign": {"agree": 3, "disagree": 0}, "on_each_pair's_order": {"agree": 2, "disagree": 0, "too_close_to_tell": 1}, "mean_difference": 0.533, "mean_absolute_difference_as_percent_of_the_mean_size": 4.3, "mean_absolute_difference_in_changes_between_members_as_percent_of_their_mean_size": 2.6}, "LC-ωPBE-D3(BJ) against ωB97M-V": {"on_each_member's_sign": {"agree": 3, "disagree": 0}, "on_each_pair's_order": {"agree": 2, "disagree": 0, "too_close_to_tell": 1}, "mean_difference": -1.0, "mean_absolute_difference_as_percent_of_the_mean_size": 8.0, "mean_absolute_difference_in_changes_between_members_as_percent_of_their_mean_size": 9.9}, "CCSD(T) against ωB97M-V": {"on_each_member's_sign": {"agree": 3, "disagree": 0}, "on_each_pair's_order": {"agree": 2, "disagree": 0, "too_close_to_tell": 1}, "mean_difference": 1.97, "mean_absolute_difference_as_percent_of_the_mean_size": 15.7, "mean_absolute_difference_in_changes_between_members_as_percent_of_their_mean_size": 1.6}, "ωB97M-V in C-PCM against ωB97M-V": {"on_each_member's_sign": {"agree": 3, "disagree": 0}, "on_each_pair's_order": {"agree": 2, "disagree": 0, "too_close_to_tell": 1}, "mean_difference": 2.37, "mean_absolute_difference_as_percent_of_the_mean_size": 29.6, "mean_absolute_difference_in_changes_between_members_as_percent_of_their_mean_size": 40.8}}}]}